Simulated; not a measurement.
{"formula": "HoN", "space_group": "Fm-3m", "property": "relaxed structure and ground state", "method": {"name": "r²SCAN", "program": "our DFT code", "in_general": "The crystal is relaxed with density functional theory in our DFT code, a plane-wave PAW code, using r²SCAN, a meta-GGA functional, with spin. DFT starts from a learned potential's guess (PET-MAD or PET-OMat) where that lies near the starting structure, and from the starting structure too where the guess goes far. A few collinear magnetic orders are tried wherever a moment survives, and the relaxation keeps the starting symmetry unless such an order lowers it. All this is at 0 K, for perfectly ordered crystals, without zero-point energy, spin–orbit coupling, a Hubbard U or long-range dispersion forces.", "caveats": ["Holding 4f in the core leaves false steps in formation energy. Beyond La's own error against measurement, our sesquioxides in plain r²SCAN are bound too weakly by 0.4 eV for each Pr, 0.25 for Nd and 0.1 for Sm, and too strongly by up to 0.1 for Tb to Er and 0.2 for Tm.", "The steps are smaller in alloys. The energy above competing phases mostly cancels these steps. A frozen 4f shell overstates the lanthanides' contraction. In our r²SCAN tests against measured cells, insulators' volumes were typically 2% too large with Pr or Nd and 1 to 2% too small with Dy to Tm, against 0.5% too large with Y, La or Lu.", "Our PAW files hold the 4f electrons of Ho in the core, as those of a trivalent ion, so its 4f moments and levels are left out unless a method treats that shell by name."]}, "notes": ["Ho is calculated as trivalent, with its 4f electrons held in the core, so their moment and levels are left out. Its PAW file is pslibrary's, regenerated by Quantum ESPRESSO 7.5's atomic code with an added f projector that was set by agreement with VASP.", "Holding 4f in the core leaves false steps in formation energy. Beyond La's own error against measurement, our sesquioxides in plain r²SCAN are bound too weakly by 0.4 eV for each Pr, 0.25 for Nd and 0.1 for Sm, and too strongly by up to 0.1 for Tb to Er and 0.2 for Tm. Gd's and Lu's, with 4f in the valence, are 0.15 and 0.2 too weak on that scale. The steps are smaller in alloys. The energy above competing phases mostly cancels these steps. A frozen 4f shell overstates the lanthanides' contraction. In our r²SCAN tests against measured cells, insulators' volumes were typically 2% too large with Pr or Nd and 1 to 2% too small with Dy to Tm, against 0.5% too large with Y, La or Lu."], "values": {"volume_Å3_per_atom": 14.26, "density_g_per_cm3": 10.42, "band_gap_eV": 0.41, "least_direct_gap_eV": 0.81, "magnetic_order_without_4f_moments": "none"}, "structure": {"cell": {"a": 4.85}, "sites": [["Ho", "4a", 0, 0, 0], ["N", "4b", 0.5, 0.5, 0.5]], "relaxed_in": "r²SCAN", "starting_structure": "a measured one from the Crystallography Open Database", "before_relaxation": {"space_group": "Fm-3m", "cell": {"a": 4.87}, "sites": [["Ho", "4a", 0, 0, 0], ["N", "4b", 0.5, 0.5, 0.5]]}}, "measured": ["Measured at an unlisted temperature: a = 4.870 Å (Child et al., Physical Review 131, 922, 1963; COD 1537714). The relaxed volume is 1.2% smaller."], "notes_on_the_results": {"notes": ["Relaxed HoN: space group Fm-3m, 2 atoms in the primitive cell, 14.26 Å³ per atom, 10.42 g/cm³", "Neighbours: Ho has 6 N at 2.43 Å and 12 Ho at 3.43 Å [HoN₆ octahedron]. N has 6 Ho at 2.43 Å.", "Formation energy: −2.043 eV per atom, from hcp Ho (space group P6_3/mmc; taken without spin, though weak 5d moments would lower it by about 20 meV per atom) and N₂ molecules.", "Magnetism: no moments survive from a start with parallel spins. Ho's 4f moment is left out, since its 4f electrons are held in the core.", "Band gap (r²SCAN): 0.41 eV, indirect, from Γ to X. The least direct gap is 0.81 eV, at X."]}, "run_times": {"this_calculation": ["Our DFT code, r²SCAN single point, 3 runs (2 atoms): from 1 s (11×11×11 k-mesh) to 2 s (3,456 k-points) on 4 vCPUs (Intel Xeon), summing to 5 s.", "Our DFT code, r²SCAN relaxation (2 atoms, 9×9×9 k-mesh, 5 steps): 3 s on 4 vCPUs (Intel Xeon).", "Our DFT code, r²SCAN single point with band energies, 2 runs (2 atoms, 9×9×9 k-mesh): 1 s (bands at 146 k-points) and 1 s (bands at 5 k-points) on 4 vCPUs (Intel Xeon).", "Together these used 40 vCPU-seconds."]}}